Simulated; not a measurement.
{"formula": "Ba2In2O5", "space_group": "Ima2", "property": "point defect", "of": {"defect": "interstitial Ba"}, "method": {"name": "r²SCAN supercell at one k-point, searched from several starting structures in PBEsol, relaxed in VASP, given its energies by single points in our DFT code, corrected for its size, and set against HSE06's band edges", "program": "VASP 6.6.1 for the supercells' structures, with our DFT code for their energies, our DFT code for the band edges and the permittivity, and pydefect 0.10.1 for the correction", "known_error": "This sort of defect wasn't checked systematically, but donors' levels deeper than 0.1 eV were 0.4 eV from measured ones on average, and anion vacancies' 0.6 eV; formation energies were 0.5 eV off for Schottky and Frenkel pairs, nearly all in halides, and a like calculation of neutral oxygen vacancies was 0.8 eV off. All those tests but the oxygen vacancies' had VASP's energies for the supercells, and not our DFT code's. The cells weren't relaxed again in our DFT code, which would usually change the energies only slightly."}, "notes": ["Charges from +2 to 0 were calculated, in a supercell of 90 atoms whose images lie 12.6 Å apart. There, at one mean-value k-point, away from Γ, VASP relaxed six defect structures with PBEsol, and then, with r²SCAN, the best at each charge that the defect held. A relaxation stops, often at its first step in the second functional, once it is predicted to gain under 4 meV more in the first or 8 meV in the second, and that gain is counted. One that runs out of steps may have up to 50 meV left. The size correction (after Kumagai and Oba) uses a static permittivity of 13.0 to 16.7 by axis.", "Only its likeliest places were calculated, so a lower one may have been missed. Only the nearest neighbours are listed, so longer bonds may be left out.", "The remaining notes are on the crystal's structure and ground state.", "The gap of an oxide of Zn, Cd, In or tetravalent Sn in r²SCAN is often half the real one."], "caution": "Some of these results are doubtful; see the notes after them.", "values": {"host_band_gap_eV": 2.19, "stable_charges": [2, 1, 0], "further_charges_may_be_stable": true, "transition_levels": [{"charges": "+2/+1", "above_valence_band_eV": 2.11, "below_conduction_band_eV": 0.08, "kind": "shallow donor"}, {"charges": "+1/0", "above_valence_band_eV": 2.17, "below_conduction_band_eV": 0.02, "kind": "shallow donor"}], "formation_energy_with_fermi_level_at_valence_band_top_eV": {"+2": -1.07, "+1": 1.04, "0": 3.21}, "formation_energy_with_fermi_level_in_mid_gap_eV": 1.12, "growth_for_these_energies": {"favours_the_defect": "most", "chemical_potentials_from_elements_at_0_K_eV": {"Ba": -2.51}, "in_equilibrium_with": ["elemental In", "solid Ba₃In₂O₆ from the Materials Project"]}, "opposite_growth": {"chemical_potentials_from_elements_at_0_K_eV": {"Ba": -4.58}, "in_equilibrium_with": ["O₂ gas at 1000 K and 1 bar", "solid BaIn₂O₄ from OQMD"], "adds_to_formation_energy_eV": 2.07}}, "structure": {"cell": {"a": 16.709, "b": 6.135, "c": 5.983}, "sites": [["Ba", "8c", 0.1089, 0.0153, 0], ["In", "4a", 0, 0, 0.4952], ["In", "4b", 0.25, 0.5633, 0.0263], ["O", "4b", 0.25, 0.6332, 0.3687], ["O", "8c", 0.0081, 0.7459, 0.2488], ["O", "8c", 0.1371, 0.0537, 0.4742]], "relaxed_in": "r²SCAN", "starting_structure": "a calculated one from the Materials Project"}, "ground_state": {"method": "r²SCAN", "program": "our DFT code", "energy_above_hull_meV_per_atom": 1, "magnetic_order": "none"}, "notes_on_the_results": {"notes": ["Aligned by the mean electrostatic potential, HSE06's valence-band top lies 0.57 eV below r²SCAN's, and its conduction-band bottom 0.23 eV above r²SCAN's, whose gap is 1.38 eV with the supercell's settings. Unless it is said below, a deep level stays put while those edges move, so its depth changes by that edge's shift.", "The formation energies and levels are from single points in our DFT code with r²SCAN, at the same k-point, on the structures that VASP relaxed: the perfect cell's and the defect's at a charge of +2, and also as the trapped electron distorts it. The elements' energies are our DFT code's too, as the chemical potentials are. The structures, the spins, the orbitals that decide which states count and the band masses are VASP's. So are r²SCAN's own gap and band edges above.", "The level (+2/+1) is shallow: no deeper state of its electron was found by a search that began in PBEsol, and a hydrogen-like model with a calculated band mass of 0.28 free-electron masses binds it by roughly 0.076 eV. The level (+1/0) is shallow: no deeper state of its electron was found by a search that began in PBEsol, and a hydrogen-like model with a calculated band mass of 0.28 free-electron masses binds it by roughly 0.019 eV.", "At a charge of +2, it has 6 O at 2.62 to 2.79 Å and 2 In at 2.95 to 3.05 Å.", "These energies put the crystal 1 meV per atom above its competing phases of other formulas, which is within the functional's error, so it is taken as level with them, which narrows the chemical potentials' range or fixes them. From its element at 0 K, whatever else that would form, it costs 2.51 eV less.", "No run was made at a negative charge, since the search stops where PBEsol shows no level of the defect's own for more electrons, so such a state isn't ruled out.", "O₂ is taken as no richer than at 1000 K and 1 bar, and all else is at 0 K. With the Fermi level less than 0.53 eV above the valence-band top its energy is below zero, so it would form until it had pushed the Fermi level back.", "The remaining notes are on the crystal's structure and ground state.", "Learned potentials relaxed some other structures of this formula and put them higher, and DFT didn't calculate them, so one may still be lower."]}, "run_times": {"this_property": ["Our DFT code, r²SCAN single point, 4 runs: from 19 s (18 atoms, 32 k-points) to 66 s (90 atoms, 1 k-point) on 4 vCPUs (Intel Xeon), summing to 3.0 min.", "Our DFT code, HSE06 single point (18 atoms, 64 k-points): 1.8 min on 16 vCPUs (AMD EPYC).", "Our DFT code, r²SCAN single point with band energies, 2 runs (18 atoms, 64 k-points): 16 s (bands at 15 k-points) and 21 s (bands at 4 k-points) on 4 vCPUs.", "Our DFT code, r²SCAN DFPT Γ-point phonons, permittivity and Born charges with their ground state (18 atoms, 72 k-points, further k-points of its own for the field's response): 2.1 min on 16 vCPUs (Intel Xeon).", "pydefect, finite-size charge corrections, 12 runs: 2 to 5 s each on 4 vCPUs (AMD EPYC), summing to 31 s.", "Its runs, timed or not, include those on the perfect crystal, and any on an element, but not those behind its hull of competing phases."]}}